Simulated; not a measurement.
{"formula": "MgZnS2", "space_group": "Cm", "property": "piezoelectric response", "method": {"name": "r²SCAN, from the Berry phases and stresses of strained cells, the Born charges and the vibrations at Γ, at 0 K", "program": "dft", "known_error": "In our tests of r²SCAN on three crystals like wurtzite, d₃₃ was 2 to 20% from the measured one, and a soft crystal's coefficients, or those whose electrons' and atoms' parts largely cancel, can be much further off."}, "notes": ["The coefficients are the independent ones of one domain, in Voigt's notation, with x along a and y in the plane of a and b. e is for a held strain, and d for a free crystal. Both change sign in the inverted crystal.", "The remaining notes are on the crystal's structure and ground state.", "The gap in r²SCAN is typically 20 to 30% too narrow, by our tests."], "values": {"largest_longitudinal_e_C_per_m2": 0.4, "largest_longitudinal_d_pC_per_N": 5.9, "largest_shear_d_pC_per_N": 9.7, "size_of_hydrostatic_d_pC_per_N": 0.2, "largest_longitudinal_g_mV_m_per_N": 81.1, "largest_thickness_coupling_k2_percent": 2.0, "largest_shear_thickness_coupling_k2_percent": 3.9, "largest_clamped_film_e31f_C_per_m2": 0.4, "largest_harvesting_figure_GPa": 2.2, "e_C_per_m2": {"e11": -0.15, "e12": 0.17, "e13": 0.0, "e15": -0.29, "e24": 0.09, "e26": 0.14, "e31": -0.23, "e32": 0.1, "e33": 0.15, "e35": -0.05}, "d_pC_per_N": {"d11": -1.5, "d12": 2.1, "d13": -0.4, "d15": -9.6, "d24": 4.2, "d26": 6.4, "d31": -3.9, "d32": 1.2, "d33": 2.8, "d35": -0.4}, "elastic_constants_GPa": {"C11": 108, "C12": 45.0, "C13": 51.3, "C22": 106, "C23": 51.4, "C33": 103, "C44": 23.6, "C55": 28.2, "C66": 23.4, "C15": 6.3, "C25": -3.6, "C35": -2.1, "C46": -1.0}}, "structure": {"cell": {"a": 14.416, "b": 3.909, "c": 6.788, "beta": 117.96}, "sites": [["Mg", "2a", 0, 0, 0], ["Mg", "2a", 0.2449, 0, 0.9081], ["Zn", "2a", 0.494, 0, 0.4919], ["Zn", "2a", 0.7488, 0, 0.4172], ["S", "2a", 0.0535, 0, 0.7088], ["S", "2a", 0.3083, 0, 0.3136], ["S", "2a", 0.5636, 0, 0.2397], ["S", "2a", 0.8093, 0, 0.8012]], "relaxed_in": "r²SCAN", "starting_structure": "a calculated one from the Alexandria database"}, "ground_state": {"method": "r²SCAN", "program": "dft", "energy_above_hull_meV_per_atom": 28, "magnetic_order": "none"}, "notes_on_the_results": {"notes": ["The longitudinal e is largest in size along (x, y, z) = (0.87, 0.00, 0.48), at −0.40 C/m². Of that, +0.55 comes from the electrons with the atoms held, and −0.95 from the atoms' shifts, to which the vibration at 264 cm⁻¹ (72% S and 26% Zn, by kinetic energy) gives −0.49.", "A plate's most nearly longitudinal thickness vibration has a coupling k² of up to 2.0%, with the plate's normal along (x, y, z) = (0.87, 0.00, 0.50). Along it, the static permittivity with the cell held is 7.8, and the stiffness against stretching is 115 GPa. A shear thickness vibration's k² is up to 3.9%, with the normal along (x, y, z) = (−1.00, 0.00, 0.05). Its motion is along (x, y, z) = (−0.03, 0.00, 1.00), with an e of 0.28 C/m² in size and a stiffness at zero field of 28.6 GPa. The static permittivity along that normal is 7.8.", "In a film that its substrate holds in the plane, the transverse coefficient e₃₁,f, which is the charge on its faces for a stretch in the plane, is up to 0.40 C/m² in size, with the film's normal along (x, y, z) = (0.88, 0.00, 0.48). With that normal, e₃₁,f is +0.40 C/m² for a stretch along (x, y, z) = (−0.48, 0.00, 0.88), against +0.34 for one across that. Of the +0.40, −0.50 comes from the electrons with the atoms held, and +0.90 from the atoms' shifts. The harvesting figure e₃₁,f²/ε is up to 2.2 GPa, with the normal along (x, y, z) = (0.87, 0.00, 0.48), where the film's relative permittivity is 8.0.", "In size, the largest longitudinal d is 5.9 pC/N, along (x, y, z) = (0.87, 0.00, 0.50). The largest voltage coefficient g of a plate with electrodes on its faces, which is d over the free crystal's permittivity, both along its normal, is 81.1 mV m/N, along (x, y, z) = (0.86, 0.00, 0.50). The largest shear coefficient of any cut is 9.7 pC/N in size, with the field along (x, y, z) = (−1.00, 0.00, 0.02), and the shear in a plane that contains the field. The hydrostatic coefficient, which is the polarisation that an equal pressure on all sides gives, is 0.2 pC/N in size."]}, "run_times": {"this_property": ["r²SCAN DFPT Γ-point phonons, permittivity and Born charges with their ground state (8 atoms, 60 k-points, further k-points of its own for the field's response): 20 s on 16 vCPUs (AMD EPYC).", "r²SCAN single point with Berry-phase polarisation, 9 runs (8 atoms, 196 k-points): 18 to 50 s each on 4 vCPUs (Intel Xeon), summing to 5.2 min.", "Together these used 26 vCPU-minutes."]}}